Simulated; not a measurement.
{"formula": "RaSrAm2O6", "space_group": "P2_1/m", "property": "orbital make-up of the electronic states", "method": {"name": "r²SCAN, with Löwdin's projections of the states", "program": "our DFT code", "known_error": "In our tests on 61 crystals, our DFT code and VASP agreed within 0.05 eV on a centre and 1 point on a share nine times in ten, but another choice of orbitals often changes a share by 10 to 60% of itself, and typically moves a centre by 0.1 eV, or by 0.3 for an early metal's d and 0.7 for a metal's p."}, "notes": ["Our DFT code projects the states on free atoms' orbitals, made orthogonal by Löwdin's method, and our own script averages over energy, so counts and shares are approximate.", "A shell's centre is the mean energy of the middle 80% of its filled states, over all its element's atoms, and its marks are the means around their 10% and 90% points. Its count includes its share of the bonds, so a formally empty shell has one too.", "What a shell has below the lowest energy that is counted, as in the 2s bands of N, O and F, is left out, so its count can be short.", "Energies are from the valence-band top, and states are counted down to −12 eV. A shell may have gaps between its marks, so its centre is a mean and needn't be a level. Weight in a distant band can pull a mark far out, and the centre too.", "In reality the 5f states of Am are much changed by spin–orbit coupling and by correlation, which are left out, so their figures are only a rough guide.", "The shares of the highest filled and the lowest empty state are means over any states that are degenerate with them. Those within 0.3 eV can differ, since a flatter band nearby can outweigh that state.", "The rest of the states lies in shells that aren't named, such as most elements' outer s, or in no orbital, as between the atoms. Most metals' empty p shells aren't projected on, so their neighbours' counts and shares take in part of that weight.", "The empty d shells of Ra and Sr are projected on for the shares, and not for the counts.", "The d shells of Ra, Sr and Am are wide enough to take in part of the neighbours' states, so their weight in the filled states can be too high.", "The remaining notes are on the crystal's structure and ground state.", "Nearly all the compounds of Am and Ra from which the hull is built are copies of like elements' compounds, so a missing competing phase is likelier than usual.", "A partly filled 5f shell has several states in r²SCAN, and a calculation can end in one that is up to 0.1 eV per atom above the lowest, with another gap and another ranking of the magnetic orders. In our tests against measurement, r²SCAN bound trivalent americium too weakly, by about 0.8 eV for each Am atom, and tetravalent by 0.4. So it can make americium divalent where it really isn't.", "r²SCAN puts the filled 5f levels of americium too high and the empty ones too low, so the real gap may be much wider than r²SCAN's, as it was by 1.5 to 2 eV in our tests of three dioxides.", "r²SCAN can choose the wrong magnetic order, or give one to a crystal that really has none."], "caution": "The crystal's structure or ground state is in some doubt; see the notes after the results.", "values": {"filled_shells": {"Am 6d": {"electrons_per_atom": 1.5, "centre_eV": -3.81, "lower_mark_eV": -6.0, "upper_mark_eV": -2.6}, "Am 5f": {"electrons_per_atom": 5.9, "centre_eV": -1.34, "lower_mark_eV": -3.3, "upper_mark_eV": -0.4}, "O 2p": {"electrons_per_atom": 4.9, "centre_eV": -3.04, "lower_mark_eV": -4.3, "upper_mark_eV": -1.8}}, "shares_within_0.3_eV_of_the_valence_band_top_percent": {"Am 5f": 68, "O 2p": 27, "Am 6d": 1, "the rest": 3}, "shares_within_0.3_eV_of_the_conduction_band_bottom_percent": {"Am 5f": 76, "O 2p": 17, "Am 6d": 2, "Ra 6d": 1, "Sr 4d": 1, "the rest": 4}, "shares_of_the_highest_filled_state_percent": {"Am 5f": 68, "O 2p": 28, "Ra 6d": 1, "the rest": 4}, "shares_of_the_lowest_empty_state_percent": {"Am 5f": 81, "O 2p": 13, "Am 6d": 2, "Ra 6d": 1, "Sr 4d": 1, "the rest": 3}}, "structure": {"cell": {"a": 6.169, "b": 8.624, "c": 6.2, "beta": 89.76}, "sites": [["Ra", "2e", 0.0045, 0.25, 0.5188], ["Sr", "2e", 0.4966, 0.25, 0.0293], ["Am", "2a", 0, 0, 0], ["Am", "2d", 0.5, 0, 0.5], ["O", "2e", 0.5572, 0.25, 0.4467], ["O", "2e", 0.9122, 0.25, 1.0145], ["O", "4f", 0.2269, 0.0229, 0.286], ["O", "4f", 0.2808, 0.0514, 0.796]], "relaxed_in": "r²SCAN", "starting_structure": "a guess, made by putting other elements into another crystal's structure, with its cell estimated from like compounds, by learned potentials and a fit to DFT's volumes"}, "ground_state": {"method": "r²SCAN", "program": "our DFT code", "energy_above_hull_meV_per_atom": 30, "magnetic_order": "antiferromagnetic"}, "notes_on_the_results": {"notes": ["The remaining notes are on the crystal's structure and ground state.", "The ground state's moments on americium are the spins alone, without the orbital moments that spin–orbit coupling brings. The real moments on americium, and their order, may be quite different, or they may vanish."]}, "run_times": {"this_property": ["Our DFT code, r²SCAN single point with density of states, 2 runs (20 atoms, 100 k-points, 567-point k-mesh for the density of states, spin-polarised): 5.6 to 5.8 min each on 16 vCPUs (Intel Xeon).", "Of these, the runs added for the analysis of the shells (methods run: r²SCAN) used 93 vCPU-minutes.", "Of these, the runs added for the analysis of the band edges (methods run: r²SCAN) used 90 vCPU-minutes.", "A calculation may also rest on runs that weren't added for it."]}}